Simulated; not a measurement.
{"formula": "Y2GaTe", "space_group": "Cmcm", "property": "Bader charges", "method": {"name": "r²SCAN+rVV10, with Bader's analysis of the density", "program": "our DFT code", "known_error": "In our tests on over 100 crystals, our DFT code's and VASP's mean charges of an element differed by 0.01 e in the median, and by about 0.3 e at most, in perchlorates, where our DFT code's match a calculation with all the electrons."}, "notes": ["Sites are numbered by element in the order of the structure's list, and are given only where an element's atoms differ by 0.05 e or more.", "A Bader charge is not an oxidation state: in a salt it's usually smaller, and in an alloy it also counts how the atoms share the space.", "Our own script averages the atoms' charges, and gives any maximum of the density on a bond between two like atoms of a non-metal or metalloid to those atoms.", "Electrons between the atoms, as in an electride, count as an atom's unless the density has a maximum there.", "The values leave out spin–orbit coupling."], "caution": "The crystal's structure or ground state is in some doubt; see the notes after the results.", "values": {"mean_charges_e": {"Y": 1.57, "Ga": -1.64, "Te": -1.5}, "charges_of_unlike_sites_e": {"Y1": 1.54, "Y2": 1.61}, "mean_basin_volumes_Å3": {"Y": 17.7, "Ga": 30.3, "Te": 39.1}}, "structure": {"cell": {"a": 4.343, "b": 23.221, "c": 4.157}, "sites": [["Y", "4c", 0, 0.0613, 0.25], ["Y", "4c", 0, 0.334, 0.25], ["Ga", "4c", 0, 0.4632, 0.25], ["Te", "4c", 0, 0.1941, 0.25]], "relaxed_in": "r²SCAN+rVV10", "starting_structure": "a calculated one from the Alexandria database"}, "ground_state": {"method": "r²SCAN+rVV10", "program": "our DFT code", "energy_above_hull_meV_per_atom": 3, "magnetic_order": "ferromagnetic", "kind_of_order_is_decided_in_this_method": false}, "notes_on_the_results": {"notes": ["The remaining notes are on the crystal's structure and ground state.", "DFT often gives a metal weak moments that the real one lacks, so this one's may not be real."]}, "run_times": {"this_property": ["Our DFT code, r²SCAN+rVV10 single point with Bader charges (8 atoms, 480 k-points, spin-polarised): 46 s on 16 vCPUs (AMD EPYC)."]}}